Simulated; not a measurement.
{"molecule": "SiEtCl3", "what": "The cross section and rate for the ionisation of trichloro(ethyl)silane by electrons, with its polarisability, in the gas", "formula": "C2H5Cl3Si", "ligands": {"Et": "ethyl"}, "about": "Each species is calculated as one molecule in vacuum, in its lowest form found. Molecules are chosen to fill series, and some have never been made.", "series": ["The ions of MEtCl3, in the gas", "The ions of SiCl3X, in the gas", "The ions of SiEtX3, in the gas", "The ions of SiEt₄₋ₙClₙ, in the gas", "The ions of SiEtClₙ, in the gas"], "method": {"structure": "The lowest form found of the neutral, a singlet, from starts that the learned potential OrbMol-v2 proposed. It was relaxed in ωB97X-D3(BJ), in PySCF.", "cross_section": "The binary-encounter-Bethe (BEB) model of Kim and Rudd (Phys. Rev. A 50, 3954), a formula with no fitted constant, on the binding and kinetic energies of Hartree–Fock orbitals from PySCF 2.15.1. Those are in def2-TZVP. The level with the largest share (97%) of the orbital that ωB97X-D3(BJ)'s ion lacks is moved to ωB97M-V's vertical ionisation energy, as is any that lies above that, and the others keep Hartree–Fock's energies, which are often too deep. The rates depend strongly on those levels, so they're rougher than the peak. It's the total over all the ions that a collision gives, but leaves out excitation followed by autoionisation. Orbitals of like energies are listed together. Atoms beyond Ne have that basis uncontracted, and SBKJC core potentials, after Huo and Kim (Chem. Phys. Lett. 319, 576). Ionisation from those cores is left out.", "on_G₀W₀'s_levels": "The same sum, on ωB97X-D3(BJ)'s orbitals in that basis, with their binding energies from PySCF's G₀W₀ (density-fitted, by analytic continuation), and with no level moved. Each estimates a band of the photoelectron spectrum, without spin–orbit coupling, though beyond about 20 eV a real band often breaks up into satellites. Levels that DFT puts deeper than 40 eV only keep DFT's energies, and are marked so. A level's make-up is Löwdin's, in the free atoms' orbitals.", "dipole_and_polarisability": "ωB97M-V without its VV10 term, in PySCF, with all electrons in x2c-TZVPPall and diffuse functions. The polarisability is the electronic part alone, from the dipole in small static fields."}, "checks_against_measurements": ["On 13 measured peak cross sections of main-group molecules (etchants, CO2 and halides of Si, Ga, Ge and Sn), BEB on Hartree–Fock's levels is off by a mean of 1.54 Å² (20.6%), and it misses the limits that were set beforehand (20% in values, 50% in their differences, and 85% of those with the right sign). Its mean signed error is -9.8%, and its largest is 3.71 Å². Its differences between related molecules are 38% off, and 10 of the 11 that are clearly not zero have the right sign. On those 13, BEB on G₀W₀'s levels is off by 22.7%, and misses the limits too. On 7 more (alcohols, oxides of nitrogen and C2H2), which are too few to judge, the two are off by 12.5% and 20.6%, or 16.1% and 19.5% with a rough value for SiMe4.", "The rates, and the cross sections away from the peak, aren't checked.", "On 240 measured photoelectron bands up to 20 eV, of 50 small closed-shell molecules with no metal (matched in order), G₀W₀ is off by a mean of 0.24 eV (1.6%) and at most 1.0 eV, which passes the limit of 3% that was set beforehand. On 58 measured first bands of closed shells, many with heavy atoms, G₀W₀ is off by a mean of 0.15 eV (1.3%) and at most 0.5 eV, which passes the limit of 3% that was set beforehand. Radicals' aren't checked.", "On 16 measured polarisabilities (of hydrides, halides, three metallocenes and OsO4), ωB97M-V is off by a mean of 0.31 Å³ (3.6%), which passes the limit of 6% that was set beforehand, as do its trends. It had no case like this one, so this counts as unchecked."], "vertical_ionisation_energy_eV": {"ωB97M-V": 11.11, "PBE0-D3(BJ)": 10.78, "r²SCAN-D4": 10.53, "B2GP-PLYP-D3(BJ)": 11.09, "CCSD(T)": 11.27}, "Hartree–Fock_orbitals_[binding_eV,kinetic_eV,electrons]": [[12.1, 28.7, 2, "moved to the ionisation energy"], [12.4, 25.0, 2], [12.8, 24.5, 4], [13.6, 23.3, 4], [14.1, 26.5, 4], [14.7, 28.3, 2], [15.5, 22.6, 4], [16.6, 23.2, 2], [17.3, 23.3, 2], [19.0, 19.2, 2], [23.7, 32.4, 2], [28.4, 33.6, 2], [30.0, 14.9, 4], [31.2, 12.7, 2], [305.8, 435.9, 4]], "BEB_cross_section_Å²": {"12 eV": 0.0964, "15 eV": 1.37, "20 eV": 5.31, "30 eV": 11.0, "50 eV": 15.7, "70 eV": 16.7, "100 eV": 16.1, "200 eV": 12.6, "500 eV": 7.25, "1000 eV": 4.36}, "its_peak": {"eV": 72, "Å²": 16.7}, "BEB_rate_coefficient_for_Maxwellian_electrons_m³_per_s": {"kT = 2 eV": {"value": 1.9e-16, "with_the_methods'_highest_and_lowest_ionisation_energies": [1.9e-16, 2.2e-16]}, "kT = 3 eV": {"value": 2.2e-15, "with_the_methods'_highest_and_lowest_ionisation_energies": [2.1e-15, 2.3e-15]}, "kT = 5 eV": {"value": 1.8e-14, "with_the_methods'_highest_and_lowest_ionisation_energies": [1.8e-14, 1.8e-14]}, "kT = 10 eV": {"value": 1.1e-13, "with_the_methods'_highest_and_lowest_ionisation_energies": [1.1e-13, 1.1e-13]}}, "on_G₀W₀'s_levels": {"G₀W₀_levels_[binding_eV,kinetic_eV,electrons,make-up]": [[11.4, 29.2, 2, "42% Cl 3p, 40% C 2p"], [11.8, 25.3, 2, "100% Cl 3p"], [12.1, 24.7, 4, "97% Cl 3p"], [12.8, 23.7, 4, "92% Cl 3p"], [13.3, 28.1, 2, "45% C 2p, 40% H 1s"], [13.4, 25.5, 2, "42% Cl 3p, 30% C 2p"], [13.8, 28.9, 2, "50% C 2p, 33% Cl 3p"], [14.6, 22.7, 4, "64% Cl 3p"], [15.5, 23.1, 2, "46% C 2p, 23% Cl 3p"], [16.2, 23.4, 2, "58% C 2p, 26% H 1s"], [17.6, 19.5, 2, "44% Cl 3p"], [21.2, 33.0, 2, "37% C 2s, 32% H 1s"], [24.8, 34.3, 2, "57% C 2s, 26% H 1s"], [25.4, 15.0, 4, "85% Cl 3s"], [26.4, 12.5, 2, "71% Cl 3s"], [279.8, 435.5, 4, "99% C 1s", "DFT's"]], "BEB_cross_section_Å²": {"12 eV": 0.0774, "15 eV": 1.99, "20 eV": 6.53, "30 eV": 12.8, "50 eV": 17.8, "70 eV": 18.6, "100 eV": 17.8, "200 eV": 13.8, "500 eV": 7.87, "1000 eV": 4.71}, "its_peak": {"eV": 70, "Å²": 18.6}, "BEB_rate_coefficient_for_Maxwellian_electrons_m³_per_s": {"kT = 2 eV": 2.6e-16, "kT = 3 eV": 2.8e-15, "kT = 5 eV": 2.2e-14, "kT = 10 eV": 1.2e-13}, "agreement": "Its first level, at 11.44 eV, is 3% above ωB97M-V's vertical ionisation energy. Its peak is 12% above that on Hartree–Fock's levels, and its rate at kT = 3 eV is 29% above theirs."}, "in_ωB97M-V": {"dipole_moment_D": 2.07, "mean_polarisability_Å³": 13.3}, "atoms_in_ωB97X-D3(BJ)_Å": "Si 0.000 0.000 0.000; C -2.521 0.457 -1.199; C -1.834 -0.206 0.000; H -2.329 1.532 -1.217; H -3.603 0.309 -1.156; H -2.161 0.036 -2.140; H -2.037 -1.282 0.026; H -2.205 0.207 0.944; Cl 0.503 1.973 0.045; Cl 0.817 -0.819 -1.677; Cl 0.827 -0.908 1.623", "run_times": ["ωB97X-D3(BJ) relaxations of a neutral species, with its vibrations, and its single points in four functionals and with spin–orbit coupling, and its ions at that structure, its Hartree–Fock orbitals and its dipole in small fields, in PySCF (11 atoms): 525 s on 8 vCPUs (AMD EPYC).", "ωB97X-D3(BJ) single points of a neutral and its cation, with the neutral's Hartree–Fock orbitals and G0W0 levels, in PySCF (11 atoms): 92 s on 4 vCPUs (Intel Xeon)."]}